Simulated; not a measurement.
{"formula": "Pb(XeF2)3(PF6)2", "space_group": "C2/m", "property": "refractive index and optical absorption", "method": {"name": "r²SCAN+rVV10 by independent particles, moved to HSE06's gap, without excitons, local fields, phonons or spin–orbit coupling", "program": "dft", "known_error": "In our tests on 54 crystals with direct gaps over 1.2 eV, it missed the refractive index measured below the gap by 3% on average, while Abbe numbers were about a quarter too high, and absorption near the edge was often only half the measured."}, "notes": ["Local fields would lower the index and the absorption most for light polarised perpendicular to its layers. In our tests on four layered semiconductors, that index less the one within the layers was 0.2 to 0.6 too high, so a large birefringence may be half the real one, and a small one many times too small or of the wrong sign. If p, d or f levels of Pb and Xe form a band edge, spin–orbit coupling mixes them, which can brighten a weak or forbidden transition, though not one that parity forbids, and can shrink the spread between polarisations.", "The onsets rest on HSE06's gap, which is too narrow in such halides, and leave out excitons, which lower a real edge and so take back part of that error. In our tests on five, that gap lay from 1.5 eV under the measured edge of absorption to 0.3 above it.", "In our tests on five halides of Tl or Pb, HSE06's gap with the coupling was 0.4 to 1.0 eV narrower than the measured one.", "Coordinates of k are in the reciprocal axes of the conventional cell.", "The remaining notes are on the crystal's structure and ground state.", "Without spin–orbit coupling, the gap in r²SCAN+rVV10 of a halide of Tl or Pb is typically about 10% too narrow.", "With spin–orbit coupling a gap in r²SCAN+rVV10 is usually too narrow, so it needn't be nearer the real one than the gap without."], "caution": "Some of these results are doubtful; see the notes after them.", "values": {"refractive_index_at_long_wavelengths": 1.62, "electronic_permittivity": 2.62, "refractive_index_at_589_nm": 1.65, "refractive_index_at_589_nm_by_polarisation": {"along b": 1.6, "at 25° from c": 1.6, "at 15° from a": 1.73}, "birefringence_at_long_wavelengths": 0.124, "birefringence_at_589_nm": 0.136, "abbe_number": 29, "onset_of_direct_absorption_at_1_per_μm_eV": 4.41, "onset_above_band_gap_eV": 0.01, "onset_of_direct_absorption_at_10_per_μm_eV": 4.63, "direct_absorption_at_589_nm_per_μm": 0, "efficiency_of_an_ideal_solar_cell_0.5_μm_thick_by_direct_absorption_percent": 0.0}, "structure": {"cell": {"a": 12.204, "b": 11.957, "c": 10.557, "beta": 99.57}, "sites": [["Pb", "4i", 0.2148, 0, 0.7191], ["P", "4e", 0.25, 0.25, 0], ["P", "4i", 0.2974, 0, 0.4022], ["Xe", "2a", 0, 0, 0], ["Xe", "2b", 0, 0.5, 0], ["Xe", "8j", 0.0563, 0.2383, 0.334], ["F", "4i", 0.0333, 0, 0.8187], ["F", "4i", 0.1842, 0, 0.475], ["F", "4i", 0.2153, 0, 0.2673], ["F", "4i", 0.3717, 0, 0.5463], ["F", "4i", 0.4052, 0, 0.3364], ["F", "4i", 0.4198, 0, 0.8174], ["F", "8j", 0.078, 0.1509, 0.6308], ["F", "8j", 0.1343, 0.2383, 0.0537], ["F", "8j", 0.1843, 0.3017, 0.8695], ["F", "8j", 0.1931, 0.321, 0.3064], ["F", "8j", 0.2037, 0.3657, 0.5931], ["F", "8j", 0.2329, 0.1233, 0.9382]], "relaxed_in": "r²SCAN+rVV10", "starting_structure": "a measured one from the Crystallography Open Database"}, "ground_state": {"method": "r²SCAN+rVV10", "program": "dft", "energy_above_hull_meV_per_atom": 0, "magnetic_order": "none"}, "notes_on_the_results": {"notes": ["Every transition is moved up by 1.06 eV, which makes the least direct gap 4.40 eV, as in HSE06. That is also its band gap.", "The transition across r²SCAN+rVV10's least direct gap, at the zone-boundary point k = (0, 0, 0.5), is weak: its Kane energy 2|p|²/m is 0.98 eV, as a mean over polarisations. The first transition at that point whose mean Kane energy is 1 eV or more lies 0.66 eV higher.", "Some polarisation reaches 1 per μm at 4.40 eV, and at 4.67 eV all of them do, a spread of 0.27 eV. The first polarisation lies along b and the last perpendicular to the ab plane, 90° apart.", "Up to 11 eV, the mean ε₂, smoothed by 0.1 eV, has 6 peaks, of which the lowest in energy and the most prominent are 1.4 at 4.8 eV, 3.6 at 7.2 eV, 0.88 at 8.6 eV and 1.1 at 9.5 eV.", "Spin–orbit coupling, which is left out, narrows the least direct gap by 0.10 eV, and may move the onsets by as much.", "The remaining notes are on the crystal's structure and ground state.", "The ground state's band edges weren't searched for again with spin–orbit coupling, so its gap with that may be too wide."]}, "run_times": {"this_property": ["HSE06 single point with band energies (48 atoms, 8 k-points, bands at 3 k-points): 39 s on 32 vCPUs (AMD EPYC).", "r²SCAN+rVV10 single point with independent-particle optics (48 atoms, 24 k-points, 12-point k-mesh for the optics, 330 bands, k·p interpolation between the k-points): 54 s on 16 vCPUs (AMD EPYC).", "r²SCAN+rVV10 single point with independent-particle optics (48 atoms, 24 k-points, 1 k-point for the optics, 78 empty bands): 39 s on 16 vCPUs (AMD EPYC).", "Together these used 46 vCPU-minutes."]}}